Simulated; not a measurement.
{"film": "amorphous In–Zn oxide (In:Zn = 2:1)", "defect": "one added H", "method": "Plane-wave PAW DFT in VASP 6.6.1, with the potentials In_d, Ga_d_GW, Zn, O and H, at 450 eV, in a periodic amorphous cell of about 72 metal atoms, made self-consistent at the one k-point (¼, ¼, ¼). Each run begins with a rough one in PBEsol, which in a charged cell gives a BRMIX warning, as it starts from neutral atoms. Every run is a single point at a structure that r²SCAN relaxed in our DFT code, in a cell that a learned potential had quenched. A defect's structure is a minimum from a search about one site. It needn't be the lowest there, nor its charge the stable one. The cell has one defect for about 100 O, and a uniform background cancels any charge. Its O are matched to the perfect film's by the least movement, which also names any vacant site, and a distance from the defect is from the nearest of that site and its H. The O K edge is the absorption of X-rays by one O's 1s electron, in the dipole approximation, as the mean of three polarisations. The cell is made self-consistent, without spin, with a whole 1s electron or half of one taken from that O and from the cell, in the meta-GGA r²SCAN or LAK. With that density held, the empty levels are found at four special k-points. A line's energy is its level, plus the cost in total energy of the whole hole in the same functional, plus one constant for each method, which puts crystalline ZnO's highest peak at 537.6 eV, the median of seven published spectra, which span 1.1 eV. Lines are Gaussians, 1 eV wide at half height, and there are no vibrations or excitations of a second electron. Everything is for 528 to 548 eV. The edge is where the cross-section first reaches 0.25 Mb, the mean energy is weighted by it, and a peak is a maximum that stands out by 3% of the highest. An initial-state shift is the depth of r²SCAN's 1s level with no hole, less the mean in the perfect cell. For that, the levels of the half of the atoms that lie furthest from the defect are aligned with the perfect cell's. The O is the hydroxyl's, or at a vacancy the one within 4 Å whose level the vacancy changes most, up or down. It's compared with the O at the same site of the perfect film. A film's spectrum would be the mean over all its O. The initial-state shifts aren't corrected for the charged defect's periodic images or background. In, Ga and Zn count as bonded to O within 2.65, 2.35 and 2.5 Å, and to H within 2.45, 2.2 and 2.25, and H to O within 1.3.", "film's_making": "The film is modelled by 8 cubic, periodic and stoichiometric cells of 168 atoms, with no surface and no hydrogen of their own. A learned potential cooled each from a melt, at 30 K/ps from 1,900 to 700 K, at no pressure. Most compositions were cooled more slowly, but those like this one then tend to crystallise. r²SCAN relaxed the cells to zero pressure, though a cube keeps a shear stress of about 1 GPa, and aged them: it put a vacancy (neutral, and +2) or a proton at each O, or a hydride beside each metal atom, relaxed, undid that and relaxed again, and kept any form that was over 0.04 eV lower with no O–O or metal–metal bond. A wider search can still find lower ones. A sputtered or ALD film isn't made so, and its structure may differ.", "known_errors": "At three sites in r²SCAN with a whole hole, a 3×3×3 mesh in place of the four k-points changed the cross-section by 1% on average, and moved the edge and peaks by at most 0.1 eV, though a faint peak can come or go. No larger cell was tried, and no second code has repeated a spectrum.", "lab_check": "Six measured peaks of crystalline β-Ga₂O₃, In₂O₃ and Mg(OH)₂ were compared with our nearest ones. On the scale that we had fixed beforehand, from the highest peaks of ZnO and MgO, r²SCAN's with a whole hole were 1.0 eV off on average, or 30% of the peaks' spacing, which misses our bar of 15%. That matched different peaks of MgO, so after seeing the spectra we set the scale here on ZnO alone. On it the miss is 0.5 eV (15%) with a whole hole in either functional, which is no fresh test. Half a hole does as well on the oxides, but gives no separate first peak in the hydroxide. The heights weren't checked, and we found no measured spectrum of a film like these or of a defect.", "series": "O K edges: added H atoms in amorphous In–Zn oxide (In:Zn = 2:1)", "cell": {"name": "cell 3, site 156", "atoms_with_no_defect": "In48 Zn24 O96", "side_Å": 13.03, "film's_density_g/cm³": 6.48}, "charge": "+1", "hydrogen_is": "a hydroxyl", "atoms_within_4_Å_of_the_defect_or_described_below,_by_their_numbers_in_this_cell,_xyz_in_Å": "H 168: 0.00 0.00 0.00; O 90: -0.64 -0.34 -0.63; Zn 69: 0.50 -1.26 2.03; Zn 62: 0.07 0.21 -2.45; Zn 71: -2.37 0.69 -0.08; O 156: 2.23 0.07 1.53; O 135: -0.65 0.21 2.62; O 80: -1.41 2.34 0.36; In 17: -0.34 -2.66 -0.62; O 158: 1.94 -0.25 -2.00; O 151: 1.46 -2.41 0.58; O 119: -1.17 -2.35 1.28; Zn 66: -0.56 2.03 2.06; In 31: 2.92 -1.06 -0.22; Zn 61: -0.09 3.01 -0.96; In 44: 2.56 1.98 0.73; O 85: -0.53 2.08 -2.59; O 159: 1.91 2.62 -1.17; O 76: -3.45 -0.33 1.13; O 126: 0.58 -2.68 -2.46; O 120: 1.09 3.05 1.79; O 91: -3.20 0.66 -1.84; Zn 59: -3.08 -2.14 0.49; Zn 64: -2.46 -0.36 2.90; O 78: -2.43 -2.63 -1.34; Zn 49: -2.67 -1.13 -2.63; O 117: -1.15 -0.64 -3.76", "about_this_form": ["The perfect film here is a lower form of the cell, to which the search for this defect led."], "O": "atom 90", "is": "a hydroxyl's O", "neighbours_(and_how_many_O_each_metal_has)": "Zn at 2.02 Å (4 O), Zn at 2.09 Å (4 O), In at 2.33 Å (6 O); H at 0.967 Å", "from_the_defect_Å": 0.97, "in_the_perfect_film": "Zn at 1.91 Å (4 O), Zn at 1.94 Å (4 O), In at 2.13 Å (6 O)", "moved_from_there_Å": 0.12, "initial-state_shift_in_r²SCAN_eV": 1.11, "of_which_the_change_from_the_perfect_film_eV": 1.92, "absorption_in_the_perfect_film": {"cross-section_in_Mb_at_every_0.5_eV_from_528_eV": {"r²SCAN, whole hole": "0.00 0.00 0.00 0.01 0.03 0.07 0.13 0.19 0.29 0.41 0.54 0.69 0.82 0.88 0.88 0.90 0.95 1.01 0.99 0.86 0.69 0.62 0.65 0.63 0.52 0.45 0.38 0.30 0.28 0.29 0.30 0.29 0.28 0.29 0.31 0.33 0.35 0.35 0.34 0.35 0.37", "r²SCAN, half a hole": "0.00 0.00 0.02 0.04 0.08 0.13 0.17 0.24 0.32 0.40 0.50 0.65 0.77 0.80 0.84 0.93 1.04 1.16 1.21 1.09 0.91 0.88 0.91 0.81 0.70 0.61 0.48 0.41 0.39 0.38 0.36 0.34 0.33 0.34 0.36 0.39 0.39 0.37 0.37 0.38 0.41", "LAK, whole hole": "0.00 0.00 0.00 0.01 0.03 0.07 0.13 0.19 0.28 0.40 0.51 0.67 0.84 0.89 0.88 0.89 0.94 0.98 0.95 0.82 0.65 0.58 0.63 0.61 0.50 0.43 0.36 0.29 0.28 0.29 0.30 0.28 0.27 0.28 0.30 0.33 0.35 0.34 0.33 0.34 0.36"}, "peaks_in_eV_(and_Mb)": {"r²SCAN, whole hole": "536.6 (1.01), 539.2 (0.66)", "r²SCAN, half a hole": "536.9 (1.21), 538.9 (0.91)", "LAK, whole hole": "536.5 (0.98), 539.2 (0.64)"}, "edge_eV": {"r²SCAN, whole hole": 531.82, "r²SCAN, half a hole": 531.57, "LAK, whole hole": 531.83}, "mean_energy_eV": {"r²SCAN, whole hole": 538.29, "r²SCAN, half a hole": 538.46, "LAK, whole hole": 538.26}}, "absorption_with_the_defect": {"cross-section_in_Mb_at_every_0.5_eV_from_528_eV": {"r²SCAN, whole hole": "0.00 0.00 0.00 0.00 0.00 0.00 0.00 0.01 0.04 0.13 0.33 0.56 0.70 0.78 0.80 0.84 0.87 0.98 1.07 1.01 0.94 0.99 1.01 0.94 0.83 0.67 0.58 0.56 0.54 0.48 0.43 0.39 0.37 0.36 0.34 0.32 0.29 0.29 0.32 0.36 0.38", "r²SCAN, half a hole": "0.00 0.00 0.00 0.00 0.00 0.00 0.00 0.01 0.03 0.08 0.15 0.24 0.37 0.53 0.71 0.80 0.82 0.90 0.96 0.97 1.07 1.20 1.28 1.27 1.08 0.89 0.82 0.80 0.73 0.64 0.57 0.52 0.50 0.48 0.43 0.36 0.32 0.34 0.38 0.41 0.44", "LAK, whole hole": "0.00 0.00 0.00 0.00 0.00 0.00 0.00 0.01 0.05 0.17 0.41 0.64 0.72 0.73 0.71 0.74 0.80 0.96 1.09 1.03 0.93 0.95 0.99 0.92 0.82 0.68 0.56 0.53 0.53 0.49 0.43 0.39 0.35 0.34 0.34 0.32 0.29 0.27 0.30 0.34 0.36"}, "peaks_in_eV_(and_Mb)": {"r²SCAN, whole hole": "537.0 (1.07), 538.8 (1.01)", "r²SCAN, half a hole": "539.2 (1.30)", "LAK, whole hole": "537.0 (1.10), 538.9 (0.99)"}, "edge_eV": {"r²SCAN, whole hole": 532.83, "r²SCAN, half a hole": 533.54, "LAK, whole hole": 532.69}, "mean_energy_eV": {"r²SCAN, whole hole": 539.1, "r²SCAN, half a hole": 539.79, "LAK, whole hole": 539.03}}, "change_from_the_perfect_film_eV": {"edge": {"r²SCAN, whole hole": 1.01, "r²SCAN, half a hole": 1.97, "LAK, whole hole": 0.86}, "mean energy": {"r²SCAN, whole hole": 0.81, "r²SCAN, half a hole": 1.33, "LAK, whole hole": 0.77}}, "run_times": ["r²SCAN ground state, with core levels and field gradients, in VASP, 2 runs (168 to 169 atoms): 503 to 729 s each on 16 vCPUs (AMD EPYC, Intel Xeon).", "r²SCAN single point with a core hole, and its absorption at that density, in VASP, 2 runs (168 to 169 atoms): 1,862 to 2,585 s each on 16 vCPUs (AMD EPYC, Intel Xeon).", "r²SCAN single point with half a core hole, and its absorption at that density, in VASP, 2 runs (168 to 169 atoms): 1,557 to 1,878 s each on 16 vCPUs (Intel Xeon).", "LAK single point with a core hole, and its absorption at that density, in VASP, 2 runs (168 to 169 atoms): 1,818 to 2,541 s each on 16 vCPUs (Intel Xeon).", "LAK ground state, with core levels and field gradients, in VASP, 2 runs (168 to 169 atoms): 521 to 525 s each on 16 vCPUs (Intel Xeon)."]}